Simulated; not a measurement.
{"formula": "AgCuCdSnSe4", "space_group": "I-4", "property": "Seebeck coefficient against doping and temperature", "of": {"carriers": "holes"}, "method": {"name": "Boltzmann equation at a constant relaxation time, on r²SCAN's bands with spin–orbit coupling and without rVV10", "program": "The DFT code and BoltzTraP2 26.3.1", "known_error": "In our tests on six undoped semimetals at 300 K, it had the wrong sign in four, and missed the measured coefficients by 9 to 177 μV/K. In later tests with the DFT code on ScAs and WSi₂, whose bands overlap by over 1 eV, it had the right signs, and missed their small coefficients by up to 7 μV/K. In our tests on 18 doped crystals with gaps under 1 eV in r²SCAN, it missed 76 measured coefficients by 24 μV/K in the median, and nine in ten by under 100."}, "notes": ["BoltzTraP2 interpolated the bands from 199 k-points that symmetry leaves distinct, and misses further points near the edges by about 2 meV.", "The undoped values hang on the gap, and the coefficient above all on the assumption that electrons and holes have the same relaxation time.", "Each mass is that of one parabolic band with as many holes and the same conductivity or Seebeck coefficient. Those are of the holes alone, and count the undoped crystal's own among them.", "The values without an axis are for grains of all orientations side by side.", "While one sign of carrier conducts, the coefficient depends on how the relaxation time changes with energy, and not on its length. The second set of values has scattering in proportion to the density of states, which in doped crystals missed measurements by more, nearly always falling short, and sometimes had the wrong sign.", "Doping only moves the Fermi level in the static crystal's bands, which is crude at 10²¹ per cm³. Phonon drag and polarons are left out, and whether the crystal can be so doped or so heated isn't calculated.", "The remaining notes are on the crystal's structure and ground state.", "r²SCAN+rVV10 puts Cu's and Ag's filled d levels too high, so such a compound's gap is typically 0.6 to 1.1 eV too narrow, and can close."], "caution": "Some of these results are doubtful; see the notes after them.", "structure": {"cell": {"a": 5.824, "c": 12.162}, "sites": [["Ag", "2a", 0, 0, 0], ["Cu", "2c", 0, 0.5, 0.25], ["Cd", "2b", 0, 0, 0.5], ["Sn", "2d", 0, 0.5, 0.75], ["Se", "8g", 0.2362, 0.2599, 0.1341]], "relaxed_in": "r²SCAN+rVV10", "starting_structure": "a calculated one from the Open Quantum Materials Database"}, "values": {"net_doping_per_cm3": [1e+18, 1e+19, 1e+20, 1e+21], "seebeck_coefficient_microvolt_per_K": {"300 K": [-42, 202, 165, 71], "600 K": [-56, 36, 245, 124], "900 K": [-59, -24, 214, 158]}, "seebeck_coefficient_with_scattering_by_density_of_states_microvolt_per_K": {"300 K": [-52, -132, -119, 33], "600 K": [-26, -48, -141, -4], "900 K": [-18, -26, -84, -102]}, "seebeck_coefficient_by_axis_microvolt_per_K": {"a": {"300 K": [-49, 192, 162, 71], "600 K": [-59, 26, 240, 123], "900 K": [-67, -33, 205, 157]}, "c": {"300 K": [-22, 227, 170, 71], "600 K": [-47, 62, 255, 124], "900 K": [-41, -1, 235, 160]}}, "conductivity_over_relaxation_time_1e18_per_ohm_m_s": {"300 K": [0.37, 0.44, 3.1, 27], "600 K": [1.3, 1.1, 3.0, 26], "900 K": [2.8, 2.6, 3.4, 24]}, "conductivity_over_relaxation_time_by_axis_1e18_per_ohm_m_s": {"a": {"300 K": [0.42, 0.47, 3.2, 27], "600 K": [1.5, 1.2, 3.1, 26], "900 K": [3.0, 2.8, 3.5, 24]}, "c": {"300 K": [0.27, 0.39, 2.9, 27], "600 K": [1.1, 0.95, 2.9, 26], "900 K": [2.3, 2.2, 3.2, 23]}}, "undoped_seebeck_coefficient_microvolt_per_K": {"300 K": -74, "600 K": -63, "900 K": -63}, "undoped_seebeck_coefficient_with_scattering_by_density_of_states_microvolt_per_K": {"300 K": -35, "600 K": -24, "900 K": -17}, "undoped_seebeck_coefficient_by_axis_microvolt_per_K": {"a": {"300 K": -76, "600 K": -66, "900 K": -70}, "c": {"300 K": -68, "600 K": -57, "900 K": -45}}, "undoped_conductivity_over_relaxation_time_1e18_per_ohm_m_s": {"300 K": 0.44, "600 K": 1.4, "900 K": 2.8}, "undoped_conductivity_over_relaxation_time_by_axis_1e18_per_ohm_m_s": {"a": {"300 K": 0.51, "600 K": 1.5, "900 K": 3.0}, "c": {"300 K": 0.32, "600 K": 1.1, "900 K": 2.3}}, "undoped_carriers_of_each_sign_per_cm3": {"300 K": 8.7e+17, "600 K": 4.8e+18, "900 K": 1.5e+19}, "fermi_level_below_the_valence_band_top_eV": {"300 K": [-0.07, -0.02, 0.06, 0.21], "600 K": [-0.15, -0.11, 0.01, 0.19], "900 K": [-0.22, -0.19, -0.06, 0.16]}, "conductivity_mass_in_electron_masses": {"300 K": [0.82, 0.84, 0.91, 1.0], "600 K": [0.96, 0.96, 0.99, 1.1], "900 K": [1.1, 1.1, 1.1, 1.2]}, "seebeck_mass_in_electron_masses": {"300 K": [1.2, 1.3, 1.5, 2.4], "600 K": [1.8, 1.8, 1.9, 2.3], "900 K": [2.1, 2.1, 2.1, 2.2]}, "highest_power_factor_over_relaxation_time_1e10_W_per_m_K2_s": {"300 K": 14, "600 K": 40, "900 K": 59}, "doping_at_that_power_factor_per_cm3": {"300 K": 9e+20, "600 K": 1e+21, "900 K": 1e+21}, "seebeck_coefficient_at_that_power_factor_microvolt_per_K": {"300 K": 74, "600 K": 124, "900 K": 158}, "with_a_coefficient_of_at_least_100_microvolt_per_K": {"highest_power_factor_over_relaxation_time_1e10_W_per_m_K2_s": {"300 K": 12}, "doping_at_that_power_factor_per_cm3": {"300 K": 4e+20}, "seebeck_coefficient_at_that_power_factor_microvolt_per_K": {"300 K": 100}}, "gap_of_these_bands_eV": 0.01}, "ground_state": {"method": "r²SCAN+rVV10", "program": "dft", "energy_above_hull_meV_per_atom": 24, "magnetic_order": "none"}, "notes_on_the_results": {"notes": ["The undoped crystal's own electrons and holes change the coefficient by 10 μV/K or more up to 10¹⁹ per cm³ at 300 K, up to 10²⁰ at 600 K and up to 10²⁰ at 900 K, and the second set's often at heavier doping and lower temperature too. Those values, of which some even have their sign reversed, hang on the gap, and on giving electrons and holes the same relaxation time. r²SCAN usually makes a gap too narrow. HSE06 gives these bands a gap of 0.56 eV.", "The bands have next to no gap or overlap, against a gap or overlap of under 0.05 eV without spin–orbit coupling. A narrow gap or an overlap can change much with the method, and these results with it.", "Within 0.3 eV of their top, the valence bands have maxima at a point near k = (0, 0, 0.08) (2 valleys, in one spin–orbit branch), at a point near k = (0, 0, 0.06) (one valley, in one spin–orbit branch) and at Γ (one valley, 0.18 eV lower). Here k is in the reciprocal axes of the conventional cell. Valleys with a barrier of under 15 meV between them count as one. Where the coupling parts the spins, a valley that is named for a point may lie beside it.", "If the real crystal has a gap, even HSE06 may leave it too narrow or closed, since the structure was relaxed without one, which can move the bonds that set it.", "The highest power factor is sought among the dopings of 10¹⁷ to 10²¹ per cm³ that give the coefficient the carriers' own sign, and leave the Fermi level within 0.5 eV of the gap. At 600 and 900 K it is still rising at one of those limits. At 300 K its coefficient is under 100 μV/K in size, so the carriers' own conduction of heat would leave a poor thermoelectric."]}, "run_times": {"this_property": ["r²SCAN single point, 2 runs (8 atoms): 13 s (4×4×4 k-mesh) and 39 s (432 k-points) on 4 vCPUs (AMD EPYC).", "r²SCAN single point with band energies, 2 runs (8 atoms, 245 k-points): 19 s (bands at 150 k-points) and 34 s (bands at 542 k-points) on 16 vCPUs (AMD EPYC).", "r²SCAN single point with band energies (8 atoms, 245 k-points, bands at 3 k-points): 25 s on 4 vCPUs (AMD EPYC).", "r²SCAN+SOC single point with band energies, 4 runs (8 atoms, 245 k-points): from 22 s (bands at 3 k-points) to 41 s (bands at 94 k-points) on 16 vCPUs (AMD EPYC), summing to 2.1 min.", "BoltzTraP2, band interpolation and Boltzmann transport (8 atoms, 12 bands, 199 irreducible k-points): 11 s on 4 vCPUs (Intel Xeon).", "BoltzTraP2, band interpolation and search for valleys (8 atoms, 12 bands, 199 irreducible k-points): 12 s on 4 vCPUs (Intel Xeon).", "Together these used 55 vCPU-minutes."]}}